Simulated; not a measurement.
{"formula": "Ti4C3N", "space_group": "R-3m", "property": "surface energy and work function", "of": {"face": "(0 0 0 1)", "termination": "half a plane of N, with Ti at 1.27 Å beneath it as cut"}, "method": {"name": "r²SCAN on a slab", "program": "dft", "known_error": "In our r²SCAN tests, work functions were 0.2 eV too low on average and up to 0.7 (37 faces of 16 crystals), and five elements' mean surface energies within 21% of measurement; compounds' are untested."}, "notes": ["The surface stress is rough: in our test on one face of a metal, it went from 0.8 to 1.9 N/m with the mesh and the thickness.", "The cut leaves half of one plane on each side, and a face that ends in a whole plane can have very different values.", "The cut breaks 37.4 Ti–N (2.17 Å) and 37.4 Ti–Ti (3.08 Å) bonds per nm², for the two new faces together.", "The slab is bare and stoichiometric. A learned potential (PET-OMat) chose its cut and starting positions, from which r²SCAN relaxed it. A reconstruction may have been missed, and no other thickness was tried."], "values": {"surface_energy_J_per_m2": 3.27, "work_function_eV": 5.17, "tensile_surface_stress_averaged_over_directions_N_per_m": -3.2, "outer_atoms_move_out_from_slab_middle_A": {"N": -0.27}}, "structure": {"cell": {"a": 3.044, "c": 29.805}, "sites": [["Ti", "6c", 0, 0, 0.1241], ["Ti", "6c", 0, 0, 0.3746], ["C", "3a", 0, 0, 0], ["C", "6c", 0, 0, 0.2487], ["N", "3b", 0, 0, 0.5]], "relaxed_in": "r²SCAN", "starting_structure": "a calculated one from the Materials Project", "slab": {"atoms": 32, "thickness_A": 19.9, "surface_cell": {"a": 3.04, "b": 5.27, "gamma": 90.0}}}, "ground_state": {"method": "r²SCAN", "program": "dft", "energy_above_hull_meV_per_atom": 6, "magnetic_order": "none"}, "run_times": {"this_property": ["The learned potential PET-OMat, first guess at the structure, which DFT may not use (8 atoms): 15 s on 4 vCPUs (Intel Xeon).", "The learned potential PET-OMat, screening and relaxations of candidate slabs, 3 runs (at most 112 atoms): from 27 s (1 face) to 2.4 min (13 faces) on 16 vCPUs, summing to 3.3 min.", "r²SCAN relaxation in a fixed cell (40 atoms, 36 k-points, cell with vacuum, 5 steps): 4 s on one H100 GPU.", "r²SCAN relaxation in a fixed cell, 3 runs (cell with vacuum, 5 steps): from 32 s (32 atoms, 84 k-points) to 85 s (64 atoms, 24 k-points) on 16 vCPUs (AMD EPYC), summing to 3.0 min.", "r²SCAN single point, 7 runs: from 28 s (40 atoms, 90 k-points, cell with vacuum) to 94 s (64 atoms, 54 k-points, cell with vacuum) on 16 vCPUs, summing to 5.9 min.", "Together these used 3.3 vCPU-hours and 4 s of an H100.", "These runs were for 4 cuts of its faces together."]}}